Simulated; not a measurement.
{"formula": "Tl2Cd2(SO4)3", "space_group": "P2_13", "property": "relaxed structure and ground state", "method": {"name": "LDA", "program": "dft", "in_general": "The crystal is relaxed with density functional theory in a plane-wave PAW code, using LDA, the local density approximation, with spin. DFT starts from a learned potential's guess (PET-MAD or PET-OMat) where that lies near the starting structure, and from the starting structure too where the guess goes far. A few collinear magnetic orders are tried wherever a moment survives, and the relaxation keeps the starting symmetry unless such an order lowers it. All this is at 0 K, for perfectly ordered crystals, without zero-point energy, spin–orbit coupling, a Hubbard U or long-range dispersion forces.", "caveats": ["Spin–orbit coupling, which is left out, may narrow this gap. In our tests on 202 insulators with thallium, pooled over methods from PBE and r²SCAN to hybrids and G₀W₀, it took 0.15 eV off the gap in the median, and up to 1.0.", "Its PAW files were made for PBE, and in tests two programs' LDA formation energies typically differed by 0.01 eV per atom, and by 0.02 in oxides."]}, "structure": {"cell": {"a": 10.207}, "sites": [["Tl", "4a", 0.052, 0.052, 0.052], ["Tl", "4a", 0.8158, 0.8158, 0.8158], ["Cd", "4a", 0.3286, 0.3286, 0.3286], ["Cd", "4a", 0.5844, 0.5844, 0.5844], ["S", "12b", 0.0124, 0.2275, 0.3752], ["O", "12b", 0.0006, 0.5931, 0.1796], ["O", "12b", 0.0127, 0.0774, 0.7445], ["O", "12b", 0.0237, 0.8235, 0.2259], ["O", "12b", 0.0792, 0.8518, 0.7497]], "relaxed_in": "LDA", "starting_structure": "a measured one from the Crystallography Open Database", "before_relaxation": {"space_group": "P2_13", "cell": {"a": 10.421}, "sites": [["Tl", "4a", 0.0518, 0.0518, 0.0518], ["Tl", "4a", 0.8175, 0.8175, 0.8175], ["Cd", "4a", 0.3322, 0.3322, 0.3322], ["Cd", "4a", 0.5896, 0.5896, 0.5896], ["S", "12b", 0.0141, 0.2222, 0.3758], ["O", "12b", 0.0001, 0.5958, 0.1732], ["O", "12b", 0.0121, 0.061, 0.741], ["O", "12b", 0.038, 0.8161, 0.218], ["O", "12b", 0.0981, 0.8553, 0.747]]}}, "values": {"volume_Å3_per_atom": 13.99, "density_g_per_cm3": 5.76, "formation_energy_eV_per_atom": -1.599, "band_gap_eV": 4.48, "least_direct_gap_eV": 4.55, "magnetic_order": "none"}, "measured": ["Measured at 295 K: a = 10.421 Å (Guelylah et al., Acta Crystallographica C, 1996; COD 2005699). The relaxed volume is 6.0% smaller. In the measured cell, the relaxed fractional coordinates put every atom within 0.21 Å of its measured place. One S atom's 4 nearest O in the measured crystal lie at a mean of 1.43 Å, and in the relaxed one the same atoms lie at a mean of 1.48 Å. Either the calculation or the measurement may be at fault, since published coordinates are often much less sure than the cell."], "notes_on_the_results": {"notes": ["Relaxed Tl₂Cd₂(SO₄)₃: space group P2_13, 76 atoms in the primitive cell, 13.99 Å³ per atom, 5.76 g/cm³", "Neighbours: Tl1 has 9 O (3 at 2.82, 3 at 2.95 and 3 at 3.17 Å) [6 more O at 3.66 to 3.71 Å]. Tl2 has 15 O at 2.80 to 3.42 Å. Cd1 and Cd2 have 6 O at 2.22 to 2.24 Å [CdO₆ octahedron, angles 81 to 102°]. S has 4 O (1 at 1.47, 2 at 1.48 and 1 at 1.49 Å). O1 and O3 have 1 S at 1.47 to 1.49 Å, 1 Cd at 2.23 to 2.24 Å (S–O–Cd 123 to 163°) and 2 Tl (1 at 2.82 to 2.95 and 1 at 3.33 to 3.35 Å). O2 has 1 S at 1.48 Å, 1 Cd at 2.24 Å (S–O–Cd 151°) and 2 Tl at 3.06 and 3.17 Å. O4 has 1 S at 1.48 Å, 1 Cd at 2.22 Å (S–O–Cd 134°) and 1 Tl at 2.80 Å. The shortest Tl–S distance is 3.43 Å and Tl–Cd 3.92 Å.", "Formation energy: −1.599 eV per atom, from hcp Tl (space group P6_3/mmc), hcp Cd (space group P6_3/mmc), orthorhombic S₈ (space group Fddd) and O₂ molecules.", "Magnetism: no moments survive from a start with parallel spins.", "Band gap (LDA): 4.48 eV, indirect, from a point near k = (0.17, 0.17, 0.17) to R. The least direct gap is 4.55 eV, at a point near k = (0.44, 0.44, 0.44). Spin–orbit coupling, which is left out, may narrow this gap. In our tests on 202 insulators with thallium, pooled over methods from PBE and r²SCAN to hybrids and G₀W₀, it took 0.15 eV off the gap in the median, and up to 1.0. Here k is in the reciprocal axes of the conventional cell."]}, "run_times": {"this_calculation": ["The learned potential PET-MAD, first guess at the structure, which DFT may not use (76 atoms): 19 s on 4 vCPUs (AMD EPYC).", "LDA single point (76 atoms, 3×3×3 k-mesh, spin-polarised): 42 s on 16 vCPUs (AMD EPYC).", "LDA relaxation, 2 runs (76 atoms): 62 s (54 k-points, 2 steps) and 6.9 min (3×3×3 k-mesh, 16 steps) on 16 vCPUs.", "LDA single point with band energies, 3 runs (76 atoms, 3×3×3 k-mesh): from 57 s (bands at 9 k-points) to 1.9 min (bands at 19 k-points) on 16 vCPUs (AMD EPYC), summing to 4.2 min.", "Together these used 3.4 vCPU-hours."]}}